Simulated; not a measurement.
{"formula": "Cr2V4Se9", "space_group": "C2/c", "property": "orbital make-up of the electronic states", "method": {"name": "r²SCAN, with Löwdin's projections of the states", "program": "our DFT code", "known_error": "In our tests on 61 crystals, our DFT code and VASP agreed within 0.05 eV on a centre and 1 point on a share nine times in ten, but another choice of orbitals often changes a share by 10 to 60% of itself, and typically moves a centre by 0.1 eV, or by 0.3 for an early metal's d and 0.7 for a metal's p."}, "notes": ["Our DFT code projects the states on free atoms' orbitals, made orthogonal by Löwdin's method, and our own script averages over energy, so counts and shares are approximate.", "A shell's centre is the mean energy of the middle 80% of its filled states, over all its element's atoms, and its marks are the means around their 10% and 90% points. Its count includes its share of the bonds, so a formally empty shell has one too.", "Energies are from the Fermi level, and states are counted down to −17 eV. A shell may have gaps between its marks, so its centre is a mean and needn't be a level. Weight in a distant band can pull a mark far out, and the centre too.", "Densities of states are of both spins, and are converged to about 5%, except beside narrow peaks and in dips. Those at the Fermi level are averaged over about 0.1 eV, so beside a steep edge they take in its tail.", "The rest of the states lies in shells that aren't named, such as most elements' outer s, or in no orbital, as between the atoms. Most metals' empty p shells aren't projected on, so their neighbours' counts and shares take in part of that weight.", "These states are calculated without spin–orbit coupling, which would split Se 4p.", "The remaining notes are on the crystal's structure and ground state.", "Without a U, r²SCAN can turn an insulating sulfide or selenide with moments into a metal, as r²SCAN did GaV₄S₈ in our tests, though most such metals had no gap in HSE06 either.", "r²SCAN can give a metal moments that are too large, or that the real one lacks, and can choose the wrong order."], "values": {"filled_shells": {"Cr 3d": {"electrons_per_atom": 4.8, "centre_eV": -2.41, "lower_mark_eV": -5.0, "upper_mark_eV": -1.0}, "V 3d": {"electrons_per_atom": 3.7, "centre_eV": -1.81, "lower_mark_eV": -4.8, "upper_mark_eV": -0.3}, "Se 4p": {"electrons_per_atom": 4.6, "centre_eV": -3.22, "lower_mark_eV": -5.2, "upper_mark_eV": -1.2}}, "states_at_the_fermi_level_per_eV_per_atom": 0.31, "mean_states_per_eV_per_atom_in_ranges_from_the_fermi_level": {"−1.5 to 0 eV": 0.68, "−0.3 to 0 eV": 0.48, "0 to 0.3 eV": 0.25, "0 to 1.5 eV": 0.38}, "shares_at_the_fermi_level_percent": {"V 3d": 55, "Se 4p": 36, "Cr 3d": 6, "the rest": 4}, "states_at_the_fermi_level_per_eV_per_atom_of_its_element": {"Cr 3d": 0.13, "V 3d": 0.64, "Se 4p": 0.19}}, "structure": {"cell": {"a": 10.94, "b": 6.489, "c": 16.976, "beta": 90.66}, "sites": [["Cr", "8f", 0.0015, 0.0032, 0.157], ["V", "8f", 0.156, 0.4976, 0.5046], ["V", "8f", 0.1695, 0.4979, 0.3259], ["Se", "4e", 0, 0.3124, 0.25], ["Se", "8f", 0.003, 0.3425, 0.9101], ["Se", "8f", 0.1598, 0.1563, 0.753], ["Se", "8f", 0.1689, 0.1804, 0.4172], ["Se", "8f", 0.1735, 0.1601, 0.0803]], "relaxed_in": "r²SCAN", "starting_structure": "a calculated one from the Alexandria database"}, "ground_state": {"method": "r²SCAN", "program": "our DFT code", "energy_above_hull_meV_per_atom": 44, "magnetic_order": "ferromagnetic"}, "notes_on_the_results": {"notes": ["Within 1.5 eV of the Fermi level the density of states, per eV and atom and averaged over about 0.1 eV, is highest (0.87) at the lower end of that range. Within 1.5 eV of the Fermi level it is lowest (0.23) at +0.90 eV."]}, "run_times": {"this_property": ["Our DFT code, r²SCAN single point with density of states (30 atoms, 147 k-points, 576-point k-mesh for the density of states, spin-polarised): 8.2 min on 16 vCPUs (AMD EPYC)."]}}